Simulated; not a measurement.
{"material": "amorphous Al₅₆Mg₃₃Ti₁₁ oxide", "family": "amorphous high-κ oxides", "design": {"base": "Al", "second": "Ti", "second_percent": 11, "third": "Mg", "third_percent": 33, "fourth": null, "fourth_percent": 0, "nitrogen": 0}, "nominal_atomic_percent": {"Al": 23.43, "Mg": 13.81, "O": 58.16, "Ti": 4.6}, "method": "One cell of this glass, which learned potentials quenched from the melt and DFT then relaxed. One cell's values scatter about the glass's. Springs kept the hot anions from pairing. So fast a quench leaves more disorder than a real glass has, and the composition may really crystallise or unmix. VASP then calculated the cells in r²SCAN+rVV10 at one k-point, without spin. A cell counts as relaxed if no force is over 0.15 eV/Å. A learned potential proposes how the ions follow a strain or a field, and directions in which it slides are pinned. That can leave one cell's modulus a fifth too high. The moduli are Voigt's averages, an upper bound. Neighbours are counted within 1.32 times the cation's usual distance to its three nearest anions, and their means are over the cations. The mean bond length averages each kind of bond's median. The formation energy is from the elements' crystals and molecules, whose runs had their own cutoff and k-meshes, with no correction. The electrons' responses are plain r²SCAN's. The spectrum is of independent electrons on a finer mesh, with the empty bands raised by HSE06's shift. Tauc's line is fitted where α is 30,000 to 200,000 per cm, and no gap is given where it ends well below the cells' lowest transitions. The index is at 633 nm, from ε∞ in a finite field, with that spectrum's dispersion.", "check_against_measurements": {"summary": "Against measurements on dense films and bulk glasses of oxides and oxynitrides, this method's mean error, and its root-mean-square error in a change, were: density 1% low and 5% (45 cases); Young's modulus 18% low and 21% (29 cases); index 1% high and 3% (34 cases); dielectric constant κ 3% low and 37% (76 cases); Tauc gap 13% low and 23% (31 cases, and 1 with no value). Over amorphous materials of all sorts, they were 1% high and 2% for 50 bond lengths, and 1% high and 13% for 53 coordination numbers. No formation energy or thermal conductivity was compared.", "properties": {"density": {"bar": "met", "least_change_taken_as_resolved": "12%"}, "Young's modulus": {"bar": "missed, with an error in a change of 21% (23% among films), against a bar of 11% and 64% for predicting no change", "least_change_taken_as_resolved": "26%"}, "refractive index": {"bar": "missed, with an error in a change of 4.1% among films, against a bar of 3.5% and 19% for predicting no change", "least_change_taken_as_resolved": "7%"}, "dielectric constant κ": {"bar": "missed, with an error in a change of 37% (45% among films), against a bar of 15% and 90% for predicting no change", "least_change_taken_as_resolved": "57%"}, "Tauc gap": {"bar": "missed, with an error in a change of 23%, against a bar of 9% and 39% for predicting no change", "least_change_taken_as_resolved": "26%"}, "mean bond length": {"bar": "missed, with an error in a change of 2.7% among films, against a bar of 2% and 22% for predicting no change", "least_change_taken_as_resolved": "4%"}, "mean coordination number": {"bar": "missed, with an error in a change of 13% (15% among films), against a bar of 10% and 69% for predicting no change", "least_change_taken_as_resolved": "17%"}}}, "atoms_in_the_cell": {"Al": 24, "Mg": 14, "O": 58, "Ti": 4}, "density_g_per_cm3": 3.248, "youngs_modulus_gpa": 137.409, "mean_coordination": 4.81, "mean_bond_length_angstrom": 1.905, "formation_energy_ev_per_atom": -3.15, "static_dielectric_constant": 11.206, "refractive_index": 1.758, "tauc_gap_ev": 4.451, "bulk_modulus_gpa": 110.743, "shear_modulus_gpa": 53.128, "electronic_dielectric_constant": 3.02, "hse06_gap_between_levels_at_gamma_ev": 4.842, "failures": [], "structure_from_the_learned_potential": {"cubic_cell_side_angstrom": 10.259, "positions_angstrom": {"Al": [[7.838, 5.265, 7.643], [0.122, 4.11, 8.311], [0.191, 5.983, 3.666], [9.241, 1.934, 4.445], [7.828, 4.485, 3.378], [8.941, 9.742, 6.356], [6.762, 5.948, 0.243], [3.294, 4.774, 8.149], [2.611, 7.114, 10.179], [8.227, 2.039, 7.454], [2.255, 2.225, 1.912], [1.58, 3.441, 4.209], [4.401, 3.627, 3.618], [4.507, 1.332, 10.221], [10.094, 4.226, 1.348], [3.033, 6.323, 3.132], [0.296, 10.195, 2.516], [0.926, 1.452, 6.759], [8.257, 9.844, 9.557], [4.151, 4.372, 0.634], [8.031, 9.39, 3.272], [1.884, 5.564, 5.96], [5.87, 6.761, 3.03], [6.856, 7.785, 7.842]], "Mg": [[3.583, 7.667, 7.023], [10.237, 7.383, 8.055], [5.733, 8.857, 0.605], [8.088, 7.183, 5.181], [7.801, 1.865, 1.322], [0.397, 1.587, 9.916], [6.0, 0.071, 7.671], [6.562, 1.952, 5.075], [6.22, 3.198, 9.065], [3.04, 0.569, 4.795], [5.243, 5.442, 5.506], [1.16, 8.62, 5.233], [5.44, 9.054, 4.94], [2.933, 9.334, 2.228]], "O": [[3.752, 4.808, 2.273], [2.941, 7.46, 1.62], [3.133, 8.347, 8.936], [1.406, 0.78, 1.347], [0.406, 10.012, 6.55], [3.336, 5.511, 9.766], [8.431, 6.139, 0.698], [9.532, 5.571, 7.838], [0.567, 4.773, 4.921], [8.416, 8.092, 7.022], [6.176, 1.746, 0.099], [8.183, 0.279, 7.931], [1.587, 9.83, 3.654], [4.304, 0.706, 8.561], [4.376, 3.433, 8.317], [7.925, 3.651, 8.293], [6.828, 6.284, 8.765], [5.855, 7.049, 1.285], [0.977, 3.322, 2.458], [5.017, 3.391, 5.362], [0.408, 5.805, 1.922], [8.033, 3.191, 4.503], [8.966, 0.913, 0.145], [2.938, 4.691, 4.536], [4.285, 9.844, 3.551], [8.725, 5.955, 3.801], [7.004, 5.881, 6.247], [1.524, 0.798, 8.591], [9.267, 8.429, 9.607], [3.008, 2.319, 3.538], [5.582, 2.351, 2.933], [1.602, 6.981, 4.017], [3.761, 5.793, 6.798], [4.439, 6.949, 4.064], [6.643, 9.023, 9.188], [3.453, 2.657, 0.642], [1.411, 7.146, 6.648], [0.925, 6.938, 9.845], [6.387, 2.033, 7.322], [9.146, 0.872, 3.031], [9.095, 8.921, 4.716], [6.137, 5.047, 3.486], [4.967, 0.729, 5.847], [5.565, 8.419, 6.831], [8.444, 1.175, 5.812], [6.86, 7.98, 3.797], [4.343, 10.218, 1.06], [7.007, 9.899, 1.735], [9.619, 8.703, 2.086], [0.64, 2.123, 5.006], [2.943, 9.354, 6.292], [10.014, 2.473, 7.63], [1.7, 4.453, 7.502], [6.754, 0.215, 4.093], [8.497, 3.687, 1.907], [5.848, 4.473, 0.278], [0.317, 3.62, 10.025], [2.68, 1.773, 6.476]], "Ti": [[4.471, 2.244, 6.757], [5.576, 0.551, 2.67], [2.805, 9.989, 8.023], [9.772, 7.327, 0.771]]}}, "structure_relaxed_by_dft": {"cubic_cell_side_angstrom": 10.251, "positions_angstrom": {"Al": [[7.833, 5.261, 7.627], [0.122, 4.109, 8.301], [0.194, 5.989, 3.658], [9.23, 1.932, 4.442], [7.818, 4.481, 3.381], [8.941, 9.733, 6.364], [6.766, 5.932, 0.241], [3.291, 4.764, 8.143], [2.61, 7.094, 10.178], [8.223, 2.031, 7.449], [2.251, 2.227, 1.904], [1.579, 3.44, 4.209], [4.404, 3.627, 3.61], [4.499, 1.329, 10.208], [10.086, 4.231, 1.345], [3.032, 6.32, 3.134], [0.292, 10.191, 2.509], [0.931, 1.463, 6.748], [8.239, 9.845, 9.565], [4.151, 4.367, 0.64], [8.039, 9.379, 3.272], [1.882, 5.558, 5.955], [5.87, 6.756, 3.034], [6.846, 7.781, 7.844]], "Mg": [[3.575, 7.656, 7.005], [10.23, 7.377, 8.051], [5.711, 8.844, 0.607], [8.088, 7.179, 5.181], [7.775, 1.883, 1.311], [0.39, 1.595, 9.908], [5.985, 0.07, 7.671], [6.558, 1.942, 5.085], [6.21, 3.193, 9.039], [3.044, 0.569, 4.792], [5.24, 5.436, 5.499], [1.15, 8.621, 5.225], [5.434, 9.03, 4.938], [2.932, 9.324, 2.233]], "O": [[3.758, 4.813, 2.275], [2.951, 7.455, 1.62], [3.132, 8.326, 8.938], [1.397, 0.784, 1.34], [0.417, 10.01, 6.56], [3.334, 5.499, 9.761], [8.442, 6.111, 0.675], [9.526, 5.57, 7.826], [0.564, 4.775, 4.914], [8.404, 8.09, 7.023], [6.175, 1.729, 0.061], [8.179, 0.278, 7.935], [1.587, 9.832, 3.651], [4.285, 0.69, 8.547], [4.367, 3.416, 8.301], [7.917, 3.644, 8.273], [6.829, 6.278, 8.758], [5.872, 7.038, 1.29], [0.975, 3.322, 2.455], [5.019, 3.388, 5.349], [0.421, 5.806, 1.918], [8.015, 3.18, 4.497], [8.956, 0.924, 0.155], [2.939, 4.687, 4.539], [4.282, 9.82, 3.555], [8.719, 5.95, 3.793], [6.997, 5.876, 6.232], [1.54, 0.826, 8.587], [9.256, 8.429, 9.607], [3.008, 2.317, 3.529], [5.58, 2.345, 2.92], [1.606, 6.984, 4.018], [3.763, 5.782, 6.797], [4.439, 6.951, 4.071], [6.629, 9.018, 9.187], [3.454, 2.659, 0.638], [1.418, 7.148, 6.645], [0.925, 6.937, 9.833], [6.379, 2.026, 7.308], [9.129, 0.862, 3.036], [9.099, 8.911, 4.724], [6.127, 5.041, 3.488], [4.956, 0.727, 5.832], [5.553, 8.414, 6.83], [8.443, 1.169, 5.812], [6.861, 7.974, 3.8], [4.332, 10.215, 1.062], [6.992, 9.881, 1.74], [9.604, 8.698, 2.089], [0.634, 2.124, 5.001], [2.944, 9.36, 6.293], [10.006, 2.473, 7.622], [1.697, 4.45, 7.495], [6.754, 0.212, 4.099], [8.489, 3.689, 1.909], [5.845, 4.46, 0.269], [0.313, 3.625, 10.013], [2.675, 1.8, 6.445]], "Ti": [[4.46, 2.244, 6.74], [5.576, 0.54, 2.687], [2.783, 9.961, 8.03], [9.764, 7.321, 0.767]]}}, "run_times": ["melt and quench on the learned potential PET-MAD-S 1.6 (with VASP's single points, to correct its pressure), 6 runs (98 to 103 atoms): 5,721 to 6,463 s each on 4 vCPUs (AMD EPYC).", "r²SCAN+rVV10 relaxation in VASP, 6 runs (98 to 103 atoms): 237 to 446 s each on 16 vCPUs (AMD EPYC, Intel Xeon).", "r²SCAN response to a field in VASP, 4 runs (100 to 103 atoms): 736 to 1,555 s each on 16 vCPUs (AMD EPYC).", "r²SCAN+rVV10 force constants in VASP, 4 runs (100 to 103 atoms): 688 to 989 s each on 16 vCPUs (AMD EPYC, Intel Xeon).", "r²SCAN+rVV10 elastic constants in VASP, 6 runs (98 to 103 atoms): 635 to 1,391 s each on 16 vCPUs (AMD EPYC, Intel Xeon).", "HSE06 levels in VASP, 4 runs (100 to 103 atoms): 96 to 158 s each on 16 vCPUs (AMD EPYC, Intel Xeon).", "r²SCAN optical spectrum in VASP, 4 runs (100 to 103 atoms): 288 to 811 s each on 16 vCPUs (AMD EPYC, Intel Xeon)."]}